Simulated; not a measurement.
{"formula": "C3H8CaNO7P", "space_group": "P2_1", "property": "electric field gradients and quadrupole couplings", "method": {"name": "r²SCAN+rVV10", "program": "dft", "known_error": "In our tests on 74 crystals, 83 quadrupole couplings of various elements lay typically 10% from the measured ones, and within 25% four times in five, though small ones can be far off."}, "notes": ["The gradients are for atoms at rest. Vzz is the tensor's principal value of largest size. A coupling is the size of eQVzz/h, for the isotope's tabulated quadrupole moment Q (Stone, IAEA, INDC(NDS)-0833, 2021). A site's number counts its element's sites in the structure's order.", "Our tests had no ²H, and no ¹⁴N in a molecule. Where water or a CH₃, NH₃ or NH₄ group turns, a measured coupling is an average, and can be far smaller.", "The remaining notes are on the crystal's structure and ground state.", "The gap in r²SCAN+rVV10 is typically 20 to 30% too narrow, by our tests."], "caution": "Some of these results are doubtful; see the notes after them.", "values": {"sites": {"Ca": {"Vzz_1e21_V_per_m2": 1.27, "asymmetry": 0.74, "isotope": "43Ca", "quadrupole_coupling_size_MHz": 1.25, "highest_NQR_line_MHz": 0.252}, "C1": {"Vzz_1e21_V_per_m2": 3.83, "asymmetry": 0.29}, "C2": {"Vzz_1e21_V_per_m2": 3.58, "asymmetry": 0.27}, "C3": {"Vzz_1e21_V_per_m2": 4.25, "asymmetry": 0.48}, "P": {"Vzz_1e21_V_per_m2": 5.28, "asymmetry": 0.15}, "O1": {"Vzz_1e21_V_per_m2": -13.1, "asymmetry": 0.45, "isotope": "17O", "quadrupole_coupling_size_MHz": 8.09, "highest_NQR_line_MHz": 2.34}, "O2": {"Vzz_1e21_V_per_m2": -11.5, "asymmetry": 0.72, "isotope": "17O", "quadrupole_coupling_size_MHz": 7.14, "highest_NQR_line_MHz": 1.98}, "O3": {"Vzz_1e21_V_per_m2": 8.03, "asymmetry": 0.37, "isotope": "17O", "quadrupole_coupling_size_MHz": 4.97, "highest_NQR_line_MHz": 1.45}, "O4": {"Vzz_1e21_V_per_m2": 8.22, "asymmetry": 0.27, "isotope": "17O", "quadrupole_coupling_size_MHz": 5.09, "highest_NQR_line_MHz": 1.51}, "O5": {"Vzz_1e21_V_per_m2": -13.3, "asymmetry": 0.84, "isotope": "17O", "quadrupole_coupling_size_MHz": 8.24, "highest_NQR_line_MHz": 2.24}, "O6": {"Vzz_1e21_V_per_m2": 7.92, "asymmetry": 0.13, "isotope": "17O", "quadrupole_coupling_size_MHz": 4.9, "highest_NQR_line_MHz": 1.47}, "O7": {"Vzz_1e21_V_per_m2": 16.2, "asymmetry": 0.66, "isotope": "17O", "quadrupole_coupling_size_MHz": 10.1, "highest_NQR_line_MHz": 2.81}, "N": {"Vzz_1e21_V_per_m2": 2.51, "asymmetry": 0.81, "Vzz_axis": "towards a neighbouring C", "isotope": "14N", "quadrupole_coupling_size_MHz": 1.24, "highest_NQR_line_MHz": 1.18}, "H1": {"Vzz_1e21_V_per_m2": 3.04, "asymmetry": 0.03, "isotope": "2H", "quadrupole_coupling_size_MHz": 0.21, "highest_NQR_line_MHz": 0.159}, "H2": {"Vzz_1e21_V_per_m2": 2.11, "asymmetry": 0.05, "isotope": "2H", "quadrupole_coupling_size_MHz": 0.146, "highest_NQR_line_MHz": 0.111}, "H3": {"Vzz_1e21_V_per_m2": 2.57, "asymmetry": 0.1, "isotope": "2H", "quadrupole_coupling_size_MHz": 0.178, "highest_NQR_line_MHz": 0.137}, "H4": {"Vzz_1e21_V_per_m2": 2.59, "asymmetry": 0.06, "isotope": "2H", "quadrupole_coupling_size_MHz": 0.179, "highest_NQR_line_MHz": 0.137}, "H5": {"Vzz_1e21_V_per_m2": 3.27, "asymmetry": 0.14, "isotope": "2H", "quadrupole_coupling_size_MHz": 0.226, "highest_NQR_line_MHz": 0.177}, "H6": {"Vzz_1e21_V_per_m2": 2.6, "asymmetry": 0.08, "isotope": "2H", "quadrupole_coupling_size_MHz": 0.18, "highest_NQR_line_MHz": 0.139}, "H7": {"Vzz_1e21_V_per_m2": 2.51, "asymmetry": 0.08, "isotope": "2H", "quadrupole_coupling_size_MHz": 0.174, "highest_NQR_line_MHz": 0.134}, "H8": {"Vzz_1e21_V_per_m2": 3.61, "asymmetry": 0.12, "isotope": "2H", "quadrupole_coupling_size_MHz": 0.249, "highest_NQR_line_MHz": 0.195}}}, "structure": {"cell": {"a": 5.49, "b": 12.517, "c": 5.684, "beta": 104.91}, "sites": [["Ca", "2a", 0.0508, -0.0031, 0.0412], ["C", "2a", 0.1359, 0.2407, 0.8341], ["C", "2a", 0.2191, 0.207, 0.6104], ["C", "2a", 0.4935, 0.7141, 0.3301], ["P", "2a", 0.367, 0.5508, 0.5766], ["O", "2a", 0.0513, 0.3326, 0.8406], ["O", "2a", 0.1659, 0.1728, 0.0028], ["O", "2a", 0.1805, 0.5026, 0.3567], ["O", "2a", 0.2754, 0.5518, 0.8062], ["O", "2a", 0.3617, 0.9298, 0.8511], ["O", "2a", 0.3738, 0.0002, 0.3904], ["O", "2a", 0.3921, 0.6784, 0.5245], ["N", "2a", 0.0943, 0.2749, 0.3998], ["H", "2a", 0.0973, 0.7713, 0.6231], ["H", "2a", 0.1309, 0.2431, 0.2411], ["H", "2a", 0.1591, 0.125, 0.5643], ["H", "2a", 0.1466, 0.3548, 0.4194], ["H", "2a", 0.3622, 0.9512, 0.6845], ["H", "2a", 0.434, 0.7972, 0.2963], ["H", "2a", 0.417, 0.6678, 0.1638], ["H", "2a", 0.5106, 0.9636, 0.9568]], "relaxed_in": "r²SCAN+rVV10", "starting_structure": "a measured one from the Crystallography Open Database"}, "ground_state": {"method": "r²SCAN+rVV10", "program": "dft", "energy_above_hull_meV_per_atom": 98, "magnetic_order": "none"}, "notes_on_the_results": {"notes": ["By Löwdin's projections, N's p orbital along the axis of Vzz holds 1.27 electrons, and the two across it 1.41 each on average. These counts move charge from anions to cations, so they compare only between sites with like neighbours, and to about 0.03 electron. In our tests an imbalance of under 0.2 electron followed the gradient poorly.", "Where the asymmetry is near 1, Vzz's sign and axis say little."]}, "run_times": {"this_property": ["r²SCAN+rVV10 single point with electric field gradients (42 atoms, 96 k-points): 29 s on 16 vCPUs (AMD EPYC).", "r²SCAN+rVV10 single point (42 atoms, 96 k-points): 39 s on 16 vCPUs (AMD EPYC).", "Together these used 18 vCPU-minutes."]}}